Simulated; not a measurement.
{"formula": "Sr2SnS5", "space_group": "P2_12_12", "property": "surface energy and band edges", "of": {"face": "(0 4 1)", "termination": "S (out of SnS5), with Sr4S3 at 1.88 Å, 2 S at 2.08 Å, SnS4 (out of SnS5) at 2.37 Å and Sn at 2.55 Å beneath it as cut"}, "method": {"name": "r²SCAN on a slab, with HSE06 for the band edges that are marked so", "program": "dft", "known_error": "In our tests on ten faces, ionisation energies were on average 0.4 eV off in HSE06 and 0.8 in r²SCAN, and up to 1.1 and 1.7 too low (MgO), and seven faces' affinities 0.3 and 0.4 eV off on average, and up to 0.9 and 1.2; the surface energy is untested."}, "notes": ["The band edges are the crystal's own, and leave out the face's states in the gap.", "The cut isn't flat, but goes round some atoms.", "The slab is bare and stoichiometric. A learned potential (PET-OMat) chose its cut and starting positions, from which r²SCAN relaxed it, with its middle held. A reconstruction may have been missed.", "The values leave out spin–orbit coupling.", "The remaining notes are on the crystal's structure and ground state.", "The gap in r²SCAN is typically 20 to 30% too narrow, by our tests."], "structure": {"cell": {"a": 11.767, "b": 15.806, "c": 4.102}, "sites": [["Sr", "4c", 0.1228, 0.1785, 0.4896], ["Sr", "4c", 0.2479, 0.9291, 0.4761], ["Sn", "4c", 0.0631, 0.631, 0.9465], ["S", "2a", 0, 0, 0.2641], ["S", "2b", 0, 0.5, 0.6031], ["S", "4c", 0.0511, 0.8965, 0.9868], ["S", "4c", 0.1135, 0.7269, 0.494], ["S", "4c", 0.1346, 0.3219, 0.0161], ["S", "4c", 0.2498, 0.0689, 0.9694]], "relaxed_in": "r²SCAN", "starting_structure": "a calculated one from the Materials Project", "slab": {"atoms": 192, "thickness_A": 17.1, "surface_cell": {"a": 11.77, "b": 22.78, "gamma": 90.0}}}, "values": {"surface_energy_J_per_m2": 0.39, "ionisation_energy_eV": 5.35, "electron_affinity_eV": 3.99, "ionisation_energy_hse06_eV": 5.79, "electron_affinity_hse06_eV": 3.83, "gap_at_face_eV": 0.4, "filled_surface_states_above_valence_top_eV": 0.96, "tensile_surface_stress_averaged_over_directions_N_per_m": 0.6, "outer_atoms_move_out_from_slab_middle_A": {"S": -0.07}}, "ground_state": {"method": "r²SCAN", "program": "dft", "energy_above_hull_meV_per_atom": 10, "magnetic_order": "none"}, "notes_on_the_results": {"notes": ["Relaxing forms new S–S bonds of 2.12 Å.", "The cut breaks 11.9 Sr–S (2.98 to 3.30 Å) and 2.2 Sn–S (2.47 to 2.77 Å) bonds per nm², besides 1.5 Sr–S (3.57 Å) contacts, for the two new faces together.", "Another cut of this face gives 0.45 J/m².", "The remaining notes are on the crystal's structure and ground state.", "The crystal lies 10 meV per atom above another structure of this formula, one built by analogy with a form of Sr₂SnSe₅, in space group P2_12_12 too but with its atoms arranged differently."]}, "run_times": {"this_property": ["The learned potential PET-OMat, first guess at the structure, which DFT may not use (32 atoms): 11 s on 4 vCPUs (AMD EPYC).", "The learned potential PET-OMat, screening and relaxations of candidate slabs, 3 runs (at most 128 atoms): from 42 s (1 face) to 11 min (14 faces) on 16 vCPUs (AMD EPYC), summing to 13 min.", "r²SCAN relaxation in a fixed cell, 8 runs (cell with vacuum): from 36 s (32 atoms, 8 k-points, 6 steps) to 6.5 min (192 atoms, 2 k-points, 9 steps) on 16 vCPUs (Intel Xeon), summing to 28 min.", "r²SCAN single point, 16 runs: from 13 s (32 atoms, 8 k-points, cell with vacuum) to 10 min (192 atoms, 6 k-points, cell with vacuum) on 16 vCPUs, summing to 43 min.", "r²SCAN single point, 3 runs (32 atoms): from 44 s (20 k-points) to 69 s (30 k-points) on 4 vCPUs (Intel Xeon), summing to 3.0 min.", "r²SCAN single point with band energies, 4 runs (cell with vacuum): from 1.9 min (64 atoms, 10 k-points, bands at 21 k-points) to 23 min (192 atoms, 6 k-points, bands at 9 k-points) on 16 vCPUs (Intel Xeon), summing to 47 min.", "r²SCAN single point with band energies, 2 runs (32 atoms, bands at 1 k-point): 42 s (12 k-points) and 60 s (24 k-points) on 4 vCPUs (Intel Xeon).", "HSE06 single point with band energies (32 atoms, 12 k-points, bands at 2 k-points): 58 s on 32 vCPUs (Intel Xeon).", "HSE06 single point, 4 runs (cell with vacuum): from 87 s (32 atoms, 6 k-points) to 7.7 min (128 atoms, 2 k-points) on 16 vCPUs (Intel Xeon), summing to 19 min.", "Together these used 41 vCPU-hours.", "These runs were for 5 cuts of its faces together."]}}